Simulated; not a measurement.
{"formula": "BaSnSi3O9", "space_group": "P-6c2", "property": "point defect", "of": {"defect": "Al on Sn's site"}, "method": {"name": "HSE06 supercell at one k-point, with the atoms held where r²SCAN left them after a search in PBEsol, and corrected for its size", "program": "VASP 6.6.1, with our DFT code for the band gap and the permittivities, and pydefect 0.10.1 for the correction", "known_error": "Only two deep acceptors' levels were checked, which were 0.06 and 0.13 eV deeper than measured; it binds localised holes less deeply than our study in r²SCAN, by up to 2 eV in the widest gaps."}, "notes": ["Charges from +1 to −1 were calculated, in a supercell of 84 atoms whose images lie 9.9 Å apart. There, at one mean-value k-point, away from Γ, VASP relaxed nine defect structures with PBEsol, and then, with r²SCAN, the best at each charge that the defect held. A relaxation stops, often at its first step in the second functional, once it is predicted to gain under 4 meV more in the first or 8 meV in the second, and that gain is counted. One that runs out of steps may have up to 50 meV left. The size correction (after Kumagai and Oba) uses a static permittivity of 7.2 to 8.1 by axis.", "Only the nearest neighbours are listed, so longer bonds may be left out.", "The remaining notes are on the crystal's structure and ground state.", "The gap in r²SCAN is typically 20 to 30% too narrow, by our tests."], "caution": "Some of these results are doubtful; see the notes after them.", "values": {"host_band_gap_eV": 5.8, "stable_charges": [0, -1], "further_charges_may_be_stable": true, "transition_levels": [{"charges": "0/-1", "above_valence_band_eV": 0.98, "below_conduction_band_eV": 4.82}]}, "structure": {"cell": {"a": 6.753, "c": 9.888}, "sites": [["Ba", "2a", 0, 0, 0], ["Sn", "2c", "1/3", "2/3", 0], ["Si", "6k", 0.4479, 0.0503, 0.25], ["O", "6k", 0.4173, 0.2774, 0.25], ["O", "12l", 0.0873, 0.41, 0.1144]], "relaxed_in": "r²SCAN", "starting_structure": "a measured one from the Crystallography Open Database"}, "ground_state": {"method": "r²SCAN", "program": "our DFT code", "energy_above_hull_meV_per_atom": 0, "magnetic_order": "none"}, "notes_on_the_results": {"notes": ["VASP then ran HSE06 on two of the defect's structures and on the perfect cell, with the atoms held. Those are the states that were stable in r²SCAN or might become so, and the hybrid hasn't tested any other charge. The valence-band top is the perfect cell's highest level, moved by r²SCAN's step from its k-point to the true top, and the gap of 5.8 eV is HSE06's by our DFT code. These values leave out spin–orbit coupling, which hardly changes the ground state's gap.", "As the Fermi level rises through the gap, the defect's charge goes from 0 to −1. (0/−1) lies 0.98 eV above the valence-band top and 4.82 eV below the conduction-band bottom. No positive state was found to be stable in the gap (but no starting structure put a second hole into the first one's distortion).", "Counting from the valence-band top, the study from r²SCAN's energies, in the same gap, has (0/−1) at 1.88 eV. That study's energy at a charge of 0 isn't plain r²SCAN's, whose self-interaction tends to spread a carrier. The trapped hole's energy is taken from its orbital, as calculated in the same structure without that carrier.", "At a charge of −1, it has 6 O at 1.91 Å, where Sn had 6 O at 2.04 Å. At a charge of 0, with one unpaired electron and 68% of the atoms' spin on one O, it has 6 O at 1.84 to 2.05 Å, where Sn had 6 O at 2.04 Å.", "With self-interaction taken out, the study in r²SCAN traps a hole 1.88 eV from the valence-band top, at a charge of 0. Methods can differ by half an eV or more on such a carrier, even on one structure.", "At a charge of +1, r²SCAN's own state would be stable. It is left out, since this method can't put a further hole's energy on the same footing as the trapped first one's, so the defect may well turn positive.", "HSE06 often makes so wide a gap too narrow, by a few tenths of an eV or, in the widest, by over 2 eV, so levels may lie further from one edge or both than is given, and one just inside the true gap may be missed."]}, "run_times": {"this_property": ["Our DFT code, r²SCAN single point (28 atoms, 48 k-points): 6 s on 16 vCPUs (AMD EPYC).", "Our DFT code, HSE06 single point with band energies (28 atoms, 18 k-points, bands at 1 k-point): 85 s on 16 vCPUs (AMD EPYC).", "Our DFT code, r²SCAN single point with band energies (28 atoms, 75 k-points, bands at 4 k-points): 21 s on 4 vCPUs (AMD EPYC).", "Our DFT code, r²SCAN DFPT Γ-point phonons, permittivity and Born charges with their ground state (28 atoms, 48 k-points, further k-points of its own for the field's response): 3.0 min on 4 vCPUs (AMD EPYC 9R45).", "pydefect, finite-size charge corrections, 15 runs: 3 to 4 s each on 4 vCPUs, summing to 46 s.", "Its runs, timed or not, include those on the perfect crystal, and the semilocal search for the defect's structures."]}}